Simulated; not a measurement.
{"formula": "Zr5NbRu4", "space_group": "P4/mmm", "property": "electric field gradients and quadrupole couplings", "method": {"name": "r²SCAN", "program": "dft", "known_error": "In our tests on 74 crystals, 83 quadrupole couplings of various elements lay typically 10% from the measured ones, and within 25% four times in five, though small ones can be far off."}, "notes": ["The gradients are for atoms at rest. Vzz is the tensor's principal value of largest size. A coupling is the size of eQVzz/h, for the isotope's tabulated quadrupole moment Q (Stone, IAEA, INDC(NDS)-0833, 2021). A site's number counts its element's sites in the structure's order."], "values": {"sites": {"Zr1": {"Vzz_1e21_V_per_m2": -0.24, "asymmetry": 0.0, "isotope": "91Zr", "quadrupole_coupling_size_MHz": 1.01, "highest_NQR_line_MHz": 0.304}, "Zr2": {"Vzz_1e21_V_per_m2": 0.11, "asymmetry": 0.0, "isotope": "91Zr", "quadrupole_coupling_size_MHz": 0.463, "highest_NQR_line_MHz": 0.139}, "Zr3": {"Vzz_1e21_V_per_m2": 0.13, "asymmetry": 0.0, "isotope": "91Zr", "quadrupole_coupling_size_MHz": 0.556, "highest_NQR_line_MHz": 0.167}, "Nb": {"Vzz_1e21_V_per_m2": 5.19, "asymmetry": 0.0, "Vzz_axis": "along c", "isotope": "93Nb", "quadrupole_coupling_size_MHz": 40.2, "highest_NQR_line_MHz": 6.69}, "Ru1": {"Vzz_1e21_V_per_m2": null}, "Ru2": {"Vzz_1e21_V_per_m2": -1.19, "asymmetry": 0.0, "isotope": "101Ru", "quadrupole_coupling_size_MHz": 13.2, "highest_NQR_line_MHz": 3.97}}}, "structure": {"cell": {"a": 3.263, "c": 16.829}, "sites": [["Zr", "1a", 0, 0, 0], ["Zr", "2g", 0, 0, 0.1943], ["Zr", "2g", 0, 0, 0.3877], ["Nb", "1d", 0.5, 0.5, 0.5], ["Ru", "2h", 0.5, 0.5, 0.0968], ["Ru", "2h", 0.5, 0.5, 0.2901]], "relaxed_in": "r²SCAN", "starting_structure": "a calculated one from the Alexandria database"}, "ground_state": {"method": "r²SCAN", "program": "dft", "energy_above_hull_meV_per_atom": 26, "magnetic_order": "none"}, "notes_on_the_results": {"notes": ["In 10²¹ V/m², Vzz comes out as −0.4 (asymmetry 0.00) at Ru1. That isn't given as a value, since it changes much with the k-points.", "By Löwdin's projections, Nb's d orbitals hold 4.42 electrons, and dxy + dx²−y² − (dxz + dyz)/2 − dz² is −0.05, with z along the axis of Vzz. These counts move charge from anions to cations, so they compare only between sites with like neighbours, and to about 0.03 electron. A positive imbalance makes Vzz more positive, but uneven p orbitals, which aren't counted, often outweigh it.", "At Zr1, Zr2, Zr3 and Ru2, a coarser mesh of k-points may change the gradient by up to a quarter, or by 0.04 × 10²¹ V/m² where it is small."]}, "run_times": {"this_property": ["r²SCAN single point with electric field gradients (10 atoms, 2,352 k-points): 14 s on 16 vCPUs (AMD EPYC).", "r²SCAN single point with electric field gradients (10 atoms, 1,024 k-points): 23 s on 4 vCPUs (AMD EPYC).", "r²SCAN single point (10 atoms, 484 k-points): 17 s on 4 vCPUs (AMD EPYC).", "Together these used 6.4 vCPU-minutes."]}}